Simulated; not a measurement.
{"formula": "Zr2AuZn2", "space_group": "C2/m", "property": "Mössbauer parameters", "of": {"nucleus": "197Au"}, "method": {"name": "r²SCAN", "program": "dft", "known_error": "Those of linear gold(I) were 11 to 38% too small, and those of square-planar gold(III) up to 1.9 mm/s off, most of all where the measured one is near zero."}, "notes": ["Spin–orbit coupling is left out, which can move the gradients at and beside Au. In our tests it moved some heavy elements' by next to nothing, and Bi's in Bi₂Se₃ by over half.", "The line was fitted to shifts from −1.47 to +2.45 mm/s, so one outside that range may be further off."], "structure": {"cell": {"a": 10.119, "b": 4.408, "c": 8.896, "beta": 112.39}, "sites": [["Zr", "4i", 0.0225, 0, 0.3312], ["Zr", "4i", 0.1736, 0, 0.0835], ["Au", "4i", 0.2679, 0, 0.6743], ["Zn", "4i", 0.3684, 0, 0.4279], ["Zn", "4i", 0.4693, 0, 0.1229]], "relaxed_in": "r²SCAN", "starting_structure": "a calculated one from the Alexandria database"}, "values": {"sites": {"Au": {"isomer_shift_mm_per_s": null, "quadrupole_splitting_mm_per_s": 3.14, "Vzz_1e21_V_per_m2": 29.5, "asymmetry": 0.12, "Vzz_axis": "along c"}}}, "ground_state": {"method": "r²SCAN", "program": "dft", "energy_above_hull_meV_per_atom": 93, "magnetic_order": "none"}, "notes_on_the_results": {"notes": ["The parameters are for atoms at rest. Velocities are for the γ ray of 77.3 keV. The splitting has the sign of eQVzz, for the ground level's tabulated quadrupole moment Q of +547 mb (Stone, IAEA, INDC(NDS)-0833, 2021).", "At Au the isomer shift comes out as +4.81 mm/s.", "By Löwdin's projections in the DFT code, Au's d orbitals hold 9.60 electrons, and dxy + dx²−y² − (dxz + dyz)/2 − dz² is −0.04, with z along the axis of Vzz. These counts move charge from anions to cations, so they compare only between sites with like neighbours, and to about 0.03 electron. A positive imbalance makes Vzz more positive, but uneven p orbitals, which aren't counted, often outweigh it.", "The isomer shift is against a source in Pt, from the density at the nucleus by a straight line that is fitted to the measured shifts of 12 sites. It misses those by nearly a fifth of their range, so the shift isn't given as a value."]}, "run_times": {"this_property": ["r²SCAN single point with electric field gradients (10 atoms, 2,304 k-points): 1.9 min on 16 vCPUs (Intel Xeon).", "r²SCAN single point with electric field gradients on a coarser k-mesh as a check (10 atoms, 1,152 k-points): 75 s on 4 vCPUs (Intel Xeon).", "r²SCAN single point (10 atoms, 480 k-points): 21 s on 16 vCPUs (Intel Xeon).", "Together these used 40 vCPU-minutes."]}}